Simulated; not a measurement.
{"formula": "ZnMn2O4", "space_group": "Fddd", "property": "Bader charges", "method": {"name": "r²SCAN+U (U = 1.7 eV on Mn), with Bader's analysis of the density", "program": "our DFT code", "known_error": "In our tests on over 100 crystals, our DFT code's and VASP's mean charges of an element differed by 0.01 e in the median, and by about 0.3 e at most, in perchlorates, where our DFT code's match a calculation with all the electrons."}, "notes": ["A Bader charge is not an oxidation state: in a salt it's usually smaller, and in an alloy it also counts how the atoms share the space.", "Our own script averages the atoms' charges, and gives any maximum of the density on a bond between two like atoms of a non-metal or metalloid to those atoms.", "The remaining notes are on the crystal's structure and ground state.", "In our tests on oxides, the gap in r²SCAN with a U missed measured ones by 0.5 eV on average, and was about as often too wide as too narrow.", "r²SCAN+U can choose the wrong magnetic order, or give one to a crystal that really has none.", "With a U, an order of the d orbitals can distort a crystal far more than it really does."], "structure": {"origin_choice": 2, "cell": {"a": 8.056, "b": 8.125, "c": 9.265}, "sites": [["Zn", "8a", 0.125, 0.125, 0.125], ["Mn", "16d", 0.5, 0.5, 0.5], ["O", "32h", 0.0115, 0.0123, 0.7454]], "relaxed_in": "r²SCAN+U (U = 1.7 eV on Mn)", "starting_structure": "a calculated one from the Materials Project"}, "values": {"mean_charges_e": {"Zn": 1.35, "Mn": 1.81, "O": -1.24}, "mean_basin_volumes_Å3": {"Zn": 10.8, "Mn": 7.9, "O": 12.3}}, "ground_state": {"method": "r²SCAN+U", "program": "our DFT code", "energy_above_hull_meV_per_atom": 0, "magnetic_order": "antiferromagnetic"}, "notes_on_the_results": {"notes": ["The remaining notes are on the crystal's structure and ground state.", "The crystal's structure is within 0.1 Å of space group I4_1/amd.", "The crystal's relaxation began in space group Fd-3m with 14 atoms in the primitive cell, and didn't keep that symmetry."]}, "run_times": {"this_property": ["Our DFT code, r²SCAN+U single point with Bader charges (14 atoms, 245 k-points, spin-polarised): 20 s on 16 vCPUs (Intel Xeon)."]}}